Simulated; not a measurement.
{"formula": "MgMnCl4", "space_group": "R-3m", "property": "magnetic ground state among collinear orders", "method": {"name": "r²SCAN+U+rVV10 (U = 1.7 eV on Mn)", "program": "dft", "known_error": "On oxides and halides with a U in our tests, it told rightly whether a magnet has a net moment or is an antiferromagnet in 158 of 184, missed measured ordered moments by 0.3 μB on average, and gave an order to 10 of 11 that really have none. Its competing phases and elements may have used any of our builds. Put on one zero, their energies agreed within 0.13 meV per atom in nine of ten, but about one magnetic run in fifty ended in another state."}, "notes": ["The moments are spins alone, and a site's is that within a sphere whose radius is about 0.4 of its atom's shortest bond.", "A label such as Cl1 counts that element's sites, in the structure's order.", "In our tests on five chlorides and bromides, the gap in r²SCAN with a U was up to 1.5 eV too narrow."], "caution": "Some of these results are doubtful; see the notes after them.", "values": {"magnetic_order": "ferromagnetic", "kind_of_order_is_decided_in_this_method": false, "net_moment_μB_per_formula_unit": 5.0, "magnetisation_T": 0.43, "site_moments_μB": {"Mn": 4.49, "Cl1": 0.08}, "list_of_orders": [{"order": "parallel spins", "energy_meV_per_magnetic_atom": 0}, {"order": "spins opposed in none of the Mn–Mn pairs at 3.66 Å, none at 6.33 Å and all at 11.84 Å", "energy_meV_per_magnetic_atom": 0.0}, {"order": "spins opposed in 1/3 of the Mn–Mn pairs at 3.66 Å, 2/3 at 6.33 Å and 1/6 at 11.84 Å", "energy_meV_per_magnetic_atom": 0.1}, {"order": "spins opposed in 2/3 of the Mn–Mn pairs at 3.66 Å, 1/3 at 6.33 Å and 1/3 at 11.84 Å", "energy_meV_per_magnetic_atom": 0.9}]}, "structure": {"cell": {"a": 3.657, "c": 34.964}, "sites": [["Mg", "3a", 0, 0, 0], ["Mn", "3b", 0, 0, 0.5], ["Cl", "6c", 0, 0, 0.1264], ["Cl", "6c", 0, 0, 0.2946]], "relaxed_in": "r²SCAN+U+rVV10 (U = 1.7 eV on Mn)", "starting_structure": "a calculated one, made by putting other elements into a structure from the Materials Project or the Crystallography Open Database and relaxing it with the learned potential PET-OMat"}, "ground_state": {"method": "r²SCAN+U+rVV10", "program": "dft", "energy_above_hull_meV_per_atom": 1}, "notes_on_the_results": {"notes": ["By their coarse meshes of k-points, the list's energies can be several meV off.", "The magnetic order is undecided, since the lowest states are too close to rank with confidence. One of them has opposed spins and no net moment, and the values are for another.", "This is the lowest state found from nine collinear starts. The list's distances and energies, per Mn, are from rougher runs with fewer k-points, on the structure relaxed from parallel spins. With the two compared states relaxed and with the full k-points, the best other state (spins opposed in 1/3 of the pairs at 3.66 Å, 2/3 at 6.33 Å and 1/6 at 11.84 Å) lies within 0.1 meV per Mn of it. In the rougher runs, an opposed order at +0.9 meV per Mn has a gap in r²SCAN+U+rVV10 that is 0.53 eV wider than parallel spins'. The list leaves out further states, from +1.6 up."]}}